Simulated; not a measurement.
{"formula": "K5Se3", "space_group": "I4/m", "property": "electric field gradients and quadrupole couplings", "method": {"name": "r²SCAN+rVV10", "program": "dft", "known_error": "In our tests on 74 crystals, 83 quadrupole couplings of various elements lay typically 10% from the measured ones, and within 25% four times in five, though small ones can be far off."}, "notes": ["The gradients are for atoms at rest. Vzz is the tensor's principal value of largest size. A coupling is the size of eQVzz/h, for the isotope's tabulated quadrupole moment Q (Stone, IAEA, INDC(NDS)-0833, 2021). A site's number counts its element's sites in the structure's order."], "caution": "Some of these results are doubtful; see the notes after them.", "values": {"sites": {"K1": {"Vzz_1e21_V_per_m2": 4.24, "asymmetry": 0.0, "Vzz_axis": "along c (towards a neighbouring K)", "isotope": "39K", "quadrupole_coupling_size_MHz": 6.18, "highest_NQR_line_MHz": 3.09}, "K2": {"Vzz_1e21_V_per_m2": 1.44, "asymmetry": 0.88, "Vzz_axis": "at right angles to c", "isotope": "39K", "quadrupole_coupling_size_MHz": 2.1, "highest_NQR_line_MHz": 1.18}, "K3": {"Vzz_1e21_V_per_m2": 1.18, "asymmetry": 0.54, "Vzz_axis": "at right angles to c", "isotope": "39K", "quadrupole_coupling_size_MHz": 1.72, "highest_NQR_line_MHz": 0.902}, "Se1": {"Vzz_1e21_V_per_m2": 63.0, "asymmetry": 0.0}, "Se2": {"Vzz_1e21_V_per_m2": -4.65, "asymmetry": 0.54}}}, "structure": {"cell": {"a": 12.796, "c": 6}, "sites": [["K", "4d", 0, 0.5, 0.25], ["K", "8h", 0.0884, 0.2165, 0], ["K", "8h", 0.2752, 0.4075, 0], ["Se", "4e", 0, 0, 0.2979], ["Se", "8h", 0.1545, 0.6562, 0]], "relaxed_in": "r²SCAN+rVV10", "starting_structure": "a calculated one from the Materials Project"}, "ground_state": {"method": "r²SCAN+rVV10", "program": "dft", "energy_above_hull_meV_per_atom": 0, "magnetic_order": "none"}, "notes_on_the_results": {"notes": ["Where the asymmetry is near 1, Vzz's sign and axis say little.", "The remaining notes are on the crystal's structure and ground state.", "At its size, the gap in r²SCAN+rVV10 is typically 20 to 40% too narrow, by our tests, and can be under half the real one."]}, "run_times": {"this_property": ["r²SCAN+rVV10 single point with electric field gradients (16 atoms, 81 k-points): 10 s on 16 vCPUs (Intel Xeon)."]}}